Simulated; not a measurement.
{"formula": "SrS3", "space_group": "Aea2", "property": "infrared spectrum", "method": {"name": "r²SCAN+rVV10, from the harmonic vibrations at Γ and the Born charges, with the response to a field in r²SCAN", "program": "dft", "known_error": "In our tests of r²SCAN on 200 measured infrared and Raman lines of 41 crystals, half of the frequencies were within 1.6% and nine in ten within 7%, soft ones worst, but no intensity was compared with a measurement."}, "notes": ["By symmetry, the optical modes are 5A2, seen in Raman spectra alone; and 4A1 + 6B1 + 6B2, seen in both Raman and infrared spectra.", "Only a few kinds of bond are examined in naming a mode's motion, so it may also stretch others.", "The lines are at their harmonic, transverse frequencies. Stability away from Γ wasn't calculated. Intensities are areas, averaged over directions and for a mole of the formula as it's written. A relative one has the largest as 100, and is null where symmetry forbids the line. Brackets give the direction of the field that is absorbed. Only the main shares of the kinetic energy are given.", "The remaining notes are on the crystal's structure and ground state.", "A real form can lie above another if it is made at high pressure or temperature. DFT can also misrank two forms, as r²SCAN puts rutile above anatase, and hcp Co above bcc.", "The gap in r²SCAN+rVV10 is typically 20 to 30% too narrow, by our tests."], "caution": "Some of these results are doubtful; see the notes after them.", "structure": {"cell": {"a": 6.825, "b": 8.121, "c": 7.088}, "sites": [["Sr", "4a", 0, 0, 0], ["S", "4a", 0, 0, 0.4635], ["S", "8b", 0.1394, 0.1673, 0.6405]], "relaxed_in": "r²SCAN+rVV10", "starting_structure": "a calculated one from the Materials Project"}, "values": {"infrared_active_lines": 16, "strongest_line_cm-1": 207, "its_intensity_km_per_mol": 108, "total_intensity_km_per_mol": 544, "highest_polar_longitudinal_frequency_cm-1": 483, "lines": [{"frequency_cm-1": 42, "symmetry": "B1 (∥ a)", "relative_intensity": 28, "raman_active": true, "kinetic_energy": "S 52%, Sr 48%"}, {"frequency_cm-1": 62, "symmetry": "B2 (∥ b)", "relative_intensity": 0, "raman_active": true, "kinetic_energy": "S 99%", "motion": "turns S₃ groups"}, {"frequency_cm-1": 82, "symmetry": "A2", "relative_intensity": null, "raman_active": true, "kinetic_energy": "Sr 69%, S 31%"}, {"frequency_cm-1": 88, "symmetry": "B1 (∥ a)", "relative_intensity": 11, "raman_active": true, "kinetic_energy": "S 52%, Sr 48%"}, {"frequency_cm-1": 102, "symmetry": "B1 (∥ a)", "relative_intensity": 3, "raman_active": true, "kinetic_energy": "S 95%"}, {"frequency_cm-1": 102, "symmetry": "B2 (∥ b)", "relative_intensity": 18, "raman_active": true, "kinetic_energy": "Sr 82%, S 18%"}, {"frequency_cm-1": 116, "symmetry": "B2 (∥ b)", "relative_intensity": 21, "raman_active": true, "kinetic_energy": "S 61%, Sr 39%"}, {"frequency_cm-1": 136, "symmetry": "A2", "relative_intensity": null, "raman_active": true, "kinetic_energy": "S 80%, Sr 20%", "motion": "shifts S₃ groups"}, {"frequency_cm-1": 138, "symmetry": "A1 (∥ c)", "relative_intensity": 96, "raman_active": true, "kinetic_energy": "S 54%, Sr 46%"}, {"frequency_cm-1": 173, "symmetry": "B2 (∥ b)", "relative_intensity": 0, "raman_active": true, "kinetic_energy": "S 92%", "motion": "turns S₃ groups"}, {"frequency_cm-1": 185, "symmetry": "A1 (∥ c)", "relative_intensity": 5, "raman_active": true, "kinetic_energy": "S 97%", "motion": "turns S₃ groups"}, {"frequency_cm-1": 190, "symmetry": "B1 (∥ a)", "relative_intensity": 1, "raman_active": true, "kinetic_energy": "S 72%, Sr 28%"}, {"frequency_cm-1": 199, "symmetry": "A2", "relative_intensity": null, "raman_active": true, "kinetic_energy": "S 94%", "motion": "turns S₃ groups"}, {"frequency_cm-1": 207, "symmetry": "B1 (∥ a)", "relative_intensity": 100, "raman_active": true, "kinetic_energy": "S 77%, Sr 23%"}, {"frequency_cm-1": 219, "symmetry": "B2 (∥ b)", "relative_intensity": 96, "raman_active": true, "kinetic_energy": "S 78%, Sr 22%"}, {"frequency_cm-1": 249, "symmetry": "A2", "relative_intensity": null, "raman_active": true, "kinetic_energy": "S 96%", "motion": "bends S₃ groups"}, {"frequency_cm-1": 265, "symmetry": "A1 (∥ c)", "relative_intensity": 38, "raman_active": true, "kinetic_energy": "S 97%", "motion": "bends S₃ groups"}, {"frequency_cm-1": 473, "symmetry": "A2", "relative_intensity": null, "raman_active": true, "kinetic_energy": "S 100%", "motion": "stretches S–S symmetrically"}, {"frequency_cm-1": 475, "symmetry": "B2 (∥ b)", "relative_intensity": 57, "raman_active": true, "kinetic_energy": "S 100%", "motion": "stretches S–S antisymmetrically"}, {"frequency_cm-1": 480, "symmetry": "A1 (∥ c)", "relative_intensity": 7, "raman_active": true, "kinetic_energy": "S 100%", "motion": "stretches S–S symmetrically"}, {"frequency_cm-1": 480, "symmetry": "B1 (∥ a)", "relative_intensity": 23, "raman_active": true, "kinetic_energy": "S 100%", "motion": "stretches S–S antisymmetrically"}]}, "ground_state": {"method": "r²SCAN+rVV10", "program": "dft", "energy_above_hull_meV_per_atom": 22, "magnetic_order": "none"}, "notes_on_the_results": {"notes": ["The second strongest line, at 138 cm⁻¹, is 96% as strong as the strongest, so a small error could make them change places.", "The Born charges, as means over directions and each element's atoms, are 2.52 for Sr and −0.84 for S. A line's dipole needn't follow from the mean Born charges, since their principal values run from −1.45 to 0.77 for S.", "In this method a strain lowers the structure's energy, so it is mechanically unstable, and these values are for it undistorted.", "The remaining notes are on the crystal's structure and ground state.", "Another structure of this formula, one built by analogy with a form of BaS₃, in space group P-42_1m, lies 10 meV per atom below the crystal."]}, "run_times": {"this_property": ["r²SCAN+rVV10 finite-difference Γ-point phonons with their ground state, 2 runs (8 atoms): 78 s (128 k-points) and 4.6 min (500 k-points) on 16 vCPUs (Intel Xeon).", "r²SCAN DFPT permittivity and Born charges with their ground state (8 atoms, 128 k-points, further k-points of its own for the field's response): 29 s on 16 vCPUs (Intel Xeon).", "Together these used 1.7 vCPU-hours."]}}